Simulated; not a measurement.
{"formula": "TiVCAs", "space_group": "P-6m2", "property": "optical response and colour of a metal", "method": {"name": "r²SCAN", "program": "dft", "known_error": "In our tests on 21 metals, its reflectance near 633 nm missed the measured one by 4 percentage points in the median, but by 19 to 28 in copper, TiN and AuAl₂, and in an earlier test by 38 in VN."}, "notes": ["The spectrum is that of independent particles, without local fields or spin–orbit coupling. The free electrons' damping isn't calculated, but taken as 0.1 eV. The transitions between bands are smeared by 0.1 eV, and their lifetimes, which would smooth peaks and dips, are left out.", "A reflectance is a flat surface's at normal incidence, and the colour is that of its mirror reflection in daylight. They and ε are means over polarisations. The film is free-standing and has that mean ε, and the sunlight is AM1.5G. The sphere is far smaller than the wavelength, and a value for a range is a mean over photon energy. The dip is the lowest clear local minimum from 390 to 750 nm, and its place is only rough.", "The lowest plasmon is taken as the first energy at which ε₁ rises through zero with an ε₂ under 2, or under 5 if that zero is sharp. The strongest peak of energy loss can lie far higher. Over 8 eV ε₁ often grazes zero, so the plasmon can be many eV wide, and another zero could have counted. Its energy hasn't been tested against measurement."], "values": {"unscreened_plasma_energy_of_free_electrons_eV": 2.53, "least_unscreened_plasma_energy_over_polarisations_eV": 2.42, "polarisation_of_plasmon_and_onset": "along c", "lowest_plasmon_eV": 20.82, "interband_onset_eV": null, "reflectance_percent": {"450 nm": 41, "550 nm": 51, "633 nm": 54, "650 nm": 56}, "permittivity_at_633_nm": {"ε1": -1.6, "ε2": 18}, "dip_in_reflectance": {"wavelength_nm": 420, "reflectance_percent": 41}, "interband_ε2": {"0.5 eV": 56, "0.75 eV": 49, "1 eV": 46, "1.25 eV": 36, "1.5 eV": 32, "2 eV": 17, "3 eV": 13, "5 eV": 12}, "plasmonic_quality_−ε1/ε2_at_633_nm": 0.09, "colour_CIELAB": {"L*": 76, "a*": -1, "b*": 9, "C*": 9}, "sunlight_absorbed_by_an_opaque_piece_percent": 44, "daylight_through_a_10_nm_film_percent": 28, "width_of_hyperbolic_range_eV": 0.0, "absorption_of_a_small_sphere_in_water_um2_per_um3": {"400 to 700 nm": 14, "700 to 1350 nm": 4.3}, "mean_interband_ε2_from_800_to_2500_nm": 43}, "structure": {"cell": {"a": 3.158, "c": 11.546}, "sites": [["Ti", "2g", 0, 0, 0.3384], ["V", "2h", "1/3", "2/3", 0.1514], ["C", "2i", "2/3", "1/3", 0.2415], ["As", "1a", 0, 0, 0], ["As", "1d", "1/3", "2/3", 0.5]], "relaxed_in": "r²SCAN", "starting_structure": "a calculated one from the Open Quantum Materials Database"}, "ground_state": {"method": "r²SCAN", "program": "dft", "energy_above_hull_meV_per_atom": 7, "magnetic_order": "none"}, "notes_on_the_results": {"notes": ["The free electrons' plasma energy is 2.53 eV (2.4 across c and 2.7 along c). The plasmon is given for light polarised along c, where the crystal conducts best. That polarisation's ε₁ first rises through zero at 0.35 eV, but with an ε₂ of 118 that is too damped to count as a plasmon. The lowest zero that is sharp, or has little loss, is the plasmon at 20.82 eV.", "Up to 8 eV, the mean ε₂ of the transitions between bands has a local peak of 17 at 3.5 eV. For light polarised along c, the ε₂ of the transitions between bands is already over 1 at 0.3 eV, the lowest energy that is looked at, so no onset is given. A clear window, in which it stays under 1 just above the plasmon, is looked for only where the plasmon lies under 5 eV.", "At 633 nm, by axis, ε is 2.4 + 17i across c and −9.6 + 20i along c. Depending on the polarisation, it reflects 49% across c and 64% along c, a contrast of 15 points.", "Between 0.5 and 5 eV, a small sphere of it in water absorbs with its most prominent peak at 2.56 eV, where its cross-section for each volume is 18 μm² per μm³ and ε is −1.6 + 10i for the polarisation that absorbs most. By 5 eV that cross-section has risen further, to 43. The sphere's plasmon needs ε₁ near −3.5 and a small ε₂.", "From 1.72 eV to 2.66 eV, ε₁ is negative for one polarisation and positive for another, and that is the widest of several such stretches. But to count as hyperbolic it has to be larger in size than ε₂ in both, and no such range is 0.05 eV wide. Within that stretch it comes nearest at 2.16 eV, where ε is 5.1 + 17i across c and −6.3 + 17i along c."]}, "run_times": {"this_property": ["r²SCAN single point with independent-particle optics (8 atoms, 784 k-points, 98 bands, k·p interpolation between the k-points): 1.7 min on 4 vCPUs (Intel Xeon)."]}}